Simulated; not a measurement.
{"material": "amorphous Nb₀.₇Zr₀.₃O₂.₀₁N₀.₂₂ on GaN", "family": "amorphous insulators on GaN and silicon carbide", "design": {"channel": "GaN", "host": "Nb", "guest": "Zr", "share": 0.3, "nitrogen": 0.1}, "what": "one cell of amorphous Nb₀.₇Zr₀.₃O₂.₀₁N₀.₂₂", "formula": "Nb21Zr9N7O60", "method": "Quenched from the melt with the learned potential PET-MAD, which also gave the vibrations, and relaxed with its cell in r²SCAN (our DFT code). The gap with vibrations is from one snapshot, so its difference from the gap at rest is noisy. A gap is at Γ. It passes over one filled level for every 20 anions, and up to as many empty ones that are spread over fewer than ten atoms. The optical permittivity is from r²SCAN in VASP.", "check_against_measurements": {"summary": "Barriers for holes were compared with 18 photoemission values from three groups, mostly of simple oxides on GaN. A change of insulator within one group's values was 0.63 eV off, against 1.03 eV for predicting no change, but among the metal oxides alone it was hardly better than predicting no change. Barriers for electrons failed the same check (1.6 eV off, no better than no change), and oxynitrides, the interface's own dipole and the other properties are unchecked.", "properties": {"barrier for holes": {"bar": "missed, with an error in a change of 0.63 eV, where 0.5 was allowed and predicting no change gives 1.03", "least_change_taken_as_resolved": "0.65 eV"}}, "failed": {"barrier for electrons": "an error in a change of 1.63 eV, against a bar of 0.50 and 1.60 for predicting no change"}}, "known_limit": "Against 12 measured cases on GaN and SiC, ten of this method's conduction edges were within about 0.8 eV, as often high as low. MgO's was about 3 eV too low, and that of an oxide of Al and Ti 1.5 eV too high. So a change in the barrier for electrons between insulators was no better than predicting none.", "caveats": ["By our own rule, a cell is partly crystallised if its cations' strongest Bragg peak is over half a perfect crystal's. Glassy ones have 0.15 to 0.4 of it, and some lie between.", "The hybrid's gaps of these glasses can miss those of real films by about 2 eV either way. Silica's is 9.9 eV against a measured 8.9 (Afanas'ev and Stesmans, 2000), and MgO's barriers on GaN are 2.3 eV for holes and 0.1 for electrons, against a measured 1.2 and 2.8 (Supardan and colleagues, 2019)."], "quench_ps": 13.8, "partly_crystallised": false, "gap_ev": {"r2scan": 3.021, "hse06": 3.948, "dielectric_dependent_pbe0": 4.384, "dielectric_dependent_pbe0_with_vibrations": 4.152}, "cations": {"Nb": {"anions_around": 5.476, "median_bond_angstrom": 1.956}, "Zr": {"anions_around": 6.0, "median_bond_angstrom": 2.121}}, "largest_force_left_ev_angstrom": 0.049, "structure_from_learned_potential": {"lattice_angstrom": [[11.314, 0.0, 0.0], [0.0, 11.314, 0.0], [0.0, 0.0, 11.314]], "sites_fractional": [["Nb", 0.7392, 0.6196, 0.021], ["O", 0.8975, 0.3625, 0.7613], ["N", 0.7557, 0.4496, 0.9845], ["O", 0.6703, 0.3894, 0.2649], ["Nb", 0.7982, 0.4791, 0.8015], ["Zr", 0.4329, 0.5171, 0.8749], ["Zr", 0.5283, 0.3636, 0.3618], ["Nb", 0.8888, 0.8231, 0.1923], ["O", 0.0009, 0.3068, 0.021], ["O", 0.7564, 0.9316, 0.1389], ["O", 0.6206, 0.9926, 0.5198], ["Nb", 0.3703, 0.1797, 0.0966], ["O", 0.8694, 0.9267, 0.3453], ["O", 0.4156, 0.158, 0.941], ["O", 0.1691, 0.2876, 0.8282], ["Zr", 0.077, 0.1673, 0.9221], ["Nb", 0.7589, 0.0412, 0.4028], ["O", 0.3993, 0.5976, 0.0412], ["Nb", 0.3539, 0.5691, 0.481], ["O", 0.6204, 0.0328, 0.9984], ["O", 0.6267, 0.7737, 0.4418], ["O", 0.5142, 0.3883, 0.981], ["O", 0.6242, 0.5996, 0.877], ["O", 0.9028, 0.362, 0.2422], ["O", 0.9584, 0.4986, 0.45], ["Nb", 0.8984, 0.2029, 0.659], ["O", 0.8956, 0.5979, 0.893], ["O", 0.7928, 0.1848, 0.3484], ["Zr", 0.0283, 0.8426, 0.4572], ["Nb", 0.0922, 0.5294, 0.5294], ["Nb", 0.68, 0.0598, 0.6707], ["O", 0.105, 0.695, 0.515], ["O", 0.8211, 0.6757, 0.1596], ["O", 0.4004, 0.7284, 0.4968], ["Nb", 0.5066, 0.8509, 0.541], ["Nb", 0.6396, 0.378, 0.0873], ["O", 0.8691, 0.7626, 0.5119], ["Nb", 0.224, 0.4035, 0.7286], ["O", 0.7861, 0.58, 0.672], ["N", 0.8244, 0.0704, 0.5666], ["Nb", 0.0603, 0.9237, 0.7709], ["O", 0.9119, 0.2932, 0.5248], ["O", 0.0708, 0.9283, 0.6081], ["O", 0.65, 0.3261, 0.5012], ["O", 0.5379, 0.7916, 0.1784], ["O", 0.1245, 0.9664, 0.3737], ["Zr", 0.148, 0.0553, 0.2307], ["O", 0.0732, 0.5263, 0.7087], ["O", 0.2176, 0.5219, 0.4027], ["N", 0.6684, 0.9524, 0.796], ["O", 0.0184, 0.1287, 0.7429], ["O", 0.9081, 0.1022, 0.976], ["Zr", 0.4967, 0.0201, 0.8581], ["O", 0.463, 0.2101, 0.4384], ["Zr", 0.816, 0.3821, 0.4002], ["Nb", 0.1613, 0.7579, 0.1645], ["O", 0.123, 0.6592, 0.0406], ["N", 0.6051, 0.0321, 0.2976], ["O", 0.7303, 0.5447, 0.4355], ["O", 0.4025, 0.952, 0.4396], ["N", 0.3994, 0.3809, 0.737], ["O", 0.6214, 0.7494, 0.6546], ["O", 0.4551, 0.5321, 0.3106], ["O", 0.6147, 0.5666, 0.122], ["O", 0.4422, 0.6717, 0.7909], ["Nb", 0.5366, 0.3285, 0.6488], ["O", 0.1126, 0.7679, 0.803], ["Nb", 0.4538, 0.6458, 0.1827], ["Nb", 0.5776, 0.7636, 0.8223], ["O", 0.4696, 0.285, 0.1934], ["Nb", 0.5815, 0.9538, 0.1499], ["N", 0.4254, 0.0326, 0.1552], ["Nb", 0.4365, 0.0787, 0.3449], ["O", 0.4787, 0.8606, 0.9225], ["O", 0.2836, 0.5567, 0.6226], ["O", 0.3062, 0.711, 0.2368], ["Zr", 0.0813, 0.6152, 0.8692], ["O", 0.9898, 0.1241, 0.2038], ["O", 0.5364, 0.1596, 0.6997], ["Zr", 0.7994, 0.9632, 0.9533], ["O", 0.9053, 0.9129, 0.8137], ["O", 0.204, 0.1695, 0.0687], ["N", 0.0326, 0.7653, 0.2714], ["O", 0.4644, 0.4437, 0.5196], ["O", 0.7134, 0.7785, 0.9492], ["O", 0.2445, 0.521, 0.8644], ["Nb", 0.7368, 0.6753, 0.5307], ["O", 0.1623, 0.3678, 0.5796], ["O", 0.4664, 0.9139, 0.6913], ["Nb", 0.9002, 0.2435, 0.1295], ["O", 0.7306, 0.2373, 0.0897], ["O", 0.2885, 0.1498, 0.2857], ["O", 0.9478, 0.8626, 0.0504], ["O", 0.1862, 0.914, 0.1259], ["O", 0.7597, 0.186, 0.7524], ["O", 0.1539, 0.0096, 0.8778], ["O", 0.6436, 0.4004, 0.7439]]}, "structure_after_r2scan": {"lattice_angstrom": [[11.433, 0.198, -0.138], [0.198, 11.39, -0.064], [-0.138, -0.064, 11.089]], "sites_fractional": [["Nb", 0.7398, 0.6219, 0.0204], ["O", 0.8978, 0.3589, 0.7579], ["N", 0.76, 0.4519, 0.9843], ["O", 0.6637, 0.3863, 0.263], ["Nb", 0.7985, 0.4766, 0.799], ["Zr", 0.4318, 0.5246, 0.8742], ["Zr", 0.525, 0.3637, 0.3619], ["Nb", 0.8918, 0.8216, 0.1908], ["O", 0.9992, 0.304, 0.019], ["O", 0.756, 0.9336, 0.1406], ["O", 0.6213, 0.9917, 0.5182], ["Nb", 0.3628, 0.179, 0.099], ["O", 0.8751, 0.924, 0.3452], ["O", 0.4074, 0.1634, 0.9395], ["O", 0.1738, 0.2838, 0.8258], ["Zr", 0.0791, 0.1691, 0.9181], ["Nb", 0.7581, 0.0398, 0.3959], ["O", 0.4015, 0.6102, 0.0411], ["Nb", 0.3509, 0.5732, 0.4798], ["O", 0.6201, 0.041, 0.9967], ["O", 0.622, 0.7748, 0.4365], ["O", 0.5128, 0.3952, 0.9873], ["O", 0.6215, 0.6035, 0.8777], ["O", 0.8933, 0.3616, 0.2374], ["O", 0.9589, 0.4927, 0.4506], ["Nb", 0.8968, 0.1982, 0.6545], ["O", 0.8958, 0.5932, 0.8938], ["O", 0.7894, 0.1814, 0.3431], ["Zr", 0.0245, 0.8438, 0.4592], ["Nb", 0.0936, 0.5279, 0.5262], ["Nb", 0.6813, 0.0598, 0.6692], ["O", 0.0985, 0.6918, 0.5174], ["O", 0.8209, 0.678, 0.1616], ["O", 0.401, 0.7298, 0.5046], ["Nb", 0.5051, 0.8521, 0.5378], ["Nb", 0.6465, 0.3826, 0.0835], ["O", 0.8658, 0.7623, 0.5126], ["Nb", 0.2283, 0.3988, 0.7276], ["O", 0.7843, 0.5777, 0.6692], ["N", 0.825, 0.0675, 0.5617], ["Nb", 0.057, 0.9187, 0.7774], ["O", 0.9116, 0.2877, 0.5197], ["O", 0.0753, 0.9233, 0.6134], ["O", 0.6524, 0.3297, 0.5008], ["O", 0.5396, 0.7941, 0.1785], ["O", 0.1247, 0.9598, 0.3767], ["Zr", 0.1492, 0.0503, 0.2351], ["O", 0.0766, 0.5191, 0.7081], ["O", 0.2172, 0.5256, 0.3971], ["N", 0.6698, 0.9552, 0.7943], ["O", 0.0187, 0.1244, 0.7412], ["O", 0.9084, 0.102, 0.9782], ["Zr", 0.4958, 0.0296, 0.8541], ["O", 0.4669, 0.2129, 0.4504], ["Zr", 0.8139, 0.3827, 0.3975], ["Nb", 0.1662, 0.7538, 0.1707], ["O", 0.1285, 0.6519, 0.0461], ["N", 0.6029, 0.0349, 0.2934], ["O", 0.7323, 0.5488, 0.428], ["O", 0.4041, 0.9549, 0.4346], ["N", 0.4032, 0.382, 0.7388], ["O", 0.6213, 0.7509, 0.6536], ["O", 0.4585, 0.5344, 0.313], ["O", 0.6197, 0.5706, 0.1244], ["O", 0.4395, 0.68, 0.7915], ["Nb", 0.5373, 0.329, 0.6484], ["O", 0.1031, 0.7607, 0.8092], ["Nb", 0.4614, 0.6508, 0.1863], ["Nb", 0.5747, 0.7672, 0.8222], ["O", 0.4565, 0.2778, 0.206], ["Nb", 0.5803, 0.9537, 0.1422], ["N", 0.4245, 0.0329, 0.1518], ["Nb", 0.4406, 0.0852, 0.3482], ["O", 0.4856, 0.8709, 0.9271], ["O", 0.2828, 0.5577, 0.6226], ["O", 0.3135, 0.7119, 0.2471], ["Zr", 0.0796, 0.6088, 0.8733], ["O", 0.9914, 0.1248, 0.2089], ["O", 0.5388, 0.161, 0.7031], ["Zr", 0.7995, 0.9679, 0.9533], ["O", 0.9014, 0.9168, 0.8095], ["O", 0.1984, 0.1636, 0.0706], ["N", 0.0348, 0.7605, 0.2721], ["O", 0.4611, 0.4449, 0.5213], ["O", 0.7134, 0.7795, 0.9477], ["O", 0.2485, 0.518, 0.8658], ["Nb", 0.737, 0.6776, 0.5278], ["O", 0.1725, 0.367, 0.5727], ["O", 0.4665, 0.918, 0.6923], ["Nb", 0.9004, 0.239, 0.1247], ["O", 0.7319, 0.2375, 0.0833], ["O", 0.2869, 0.1445, 0.2909], ["O", 0.9453, 0.8597, 0.0457], ["O", 0.1847, 0.9074, 0.1284], ["O", 0.7629, 0.1846, 0.7513], ["O", 0.1493, 0.0038, 0.8857], ["O", 0.6441, 0.4009, 0.7454]]}, "run_times": ["r²SCAN and HSE06 on the channel's crystal in our DFT code (4 atoms): 11 s on 16 vCPUs (Intel Xeon).", "melt, quench and vibrations of the glass with PET-MAD, 6 runs (97 atoms): 1,250 to 1,860 s each on 4 vCPUs (AMD EPYC, Intel Xeon).", "r²SCAN relaxation of the glass in our DFT code, 6 runs (97 atoms): 239 to 805 s each on 16 vCPUs (AMD EPYC, Intel Xeon).", "levels of the glass in our DFT code, once with HSE06 and twice with dielectric-dependent PBE0, 6 runs (97 atoms): 203 to 1,897 s each on 16 vCPUs (AMD EPYC, Intel Xeon).", "melt and quench of the insulator on the channel with PET-MAD, 10 runs (283 atoms): 736 to 1,772 s each on 16 vCPUs (AMD EPYC, Intel Xeon).", "r²SCAN relaxation of the stack in our DFT code, 10 runs (373 atoms): 384 to 785 s each on 16 vCPUs (AMD EPYC, Intel Xeon)."]}